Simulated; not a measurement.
{"formula": "BaLu2O4", "space_group": "Pnma", "property": "point defect", "of": {"defect": "interstitial H"}, "method": {"name": "DD-RSH-CAM supercell at one k-point, with the atoms relaxed from where r²SCAN left them after a search in PBEsol, and corrected for its size, with r²SCAN's changes of energy in a larger supercell of 168 atoms", "program": "VASP 6.6.1, with our DFT code for the band gap and the permittivities, and pydefect 0.10.1 for the correction", "known_error": "Hydrogen's levels were 0.13 eV from measured ones on average in eight semiconductors, though in wide gaps it came out deep where a shallow state is also seen; those tests had no larger supercell and no relaxation in the hybrid."}, "notes": ["Charges from +1 to −1 were calculated, in a supercell of 84 atoms whose images lie 10.1 Å apart. There, at one mean-value k-point, away from Γ, VASP relaxed 37 defect structures with PBEsol, and then, with r²SCAN, the best at each charge that the defect held. A relaxation stops, often at its first step in the second functional, once it is predicted to gain under 4 meV more in the first or 8 meV in the second, and that gain is counted. One that runs out of steps may have up to 50 meV left. The size correction (after Kumagai and Oba) uses a static permittivity of 16.3 to 18.8 by axis.", "Only its likeliest places were calculated, so a lower one may have been missed. Only the nearest neighbours are listed, so longer bonds may be left out.", "In our tests on nine oxides of Zn, Cd or main-group metals, DD-RSH-CAM's gap was always wider than the measured one, by 0.7 eV on average. So this gap may be too wide, and levels may lie nearer one edge or both than is given.", "The remaining notes are on the crystal's structure and ground state.", "The gap in r²SCAN is typically 20 to 30% too narrow, by our tests."], "caution": "The crystal's structure or ground state is in some doubt; see the notes after the results.", "structure": {"cell": {"a": 10.299, "b": 3.379, "c": 11.93}, "sites": [["Ba", "4c", 0.2463, 0.25, 0.1499], ["Lu", "4c", 0.0724, 0.25, 0.3897], ["Lu", "4c", 0.0782, 0.25, 0.8921], ["O", "4c", 0.07, 0.25, 0.5738], ["O", "4c", 0.2908, 0.25, 0.8461], ["O", "4c", 0.3866, 0.25, 0.5179], ["O", "4c", 0.4804, 0.25, 0.2825]], "relaxed_in": "r²SCAN", "starting_structure": "a calculated one from the Materials Project"}, "values": {"host_band_gap_eV": 6.05, "stable_charges": [1, -1], "transition_levels": [{"charges": "+1/-1", "above_valence_band_eV": 4.72, "below_conduction_band_eV": 1.34}]}, "ground_state": {"method": "r²SCAN", "program": "our DFT code", "energy_above_hull_meV_per_atom": 0, "magnetic_order": "none"}, "notes_on_the_results": {"notes": ["VASP then relaxed the perfect cell and three of the defect's structures in DD-RSH-CAM, on the same lattice. The perfect cell's atoms moved by up to 0.03 Å, which gained 0.05 eV, and the defect's structures were given the same moves beforehand. The valence-band top is the perfect cell's highest level, moved by r²SCAN's step from its k-point to the true top. The gap of 6.05 eV is DD-RSH-CAM's by our DFT code on r²SCAN's structure, plus the 0.03 eV by which relaxing widened it at the cell's k-point. DD-RSH-CAM's share of exact exchange falls from 100% at short range to 24% at long range, which is the inverse of the crystal's electronic permittivity, and is half way between at 0.3 Å.", "With r²SCAN, VASP also relaxed the states that are stable or nearly so in a larger supercell, of 168 atoms whose images lie 14.5 Å apart, and corrected them likewise. That changed their energies by −0.01 eV at +1, 0.00 eV at 0 and −0.02 eV at −1. DD-RSH-CAM wasn't run in that cell, and its energies at those charges are given the same changes.", "As the Fermi level rises through the gap, the defect's charge goes from +1 to −1. (+1/−1) lies 4.72 eV above the valence-band top and 1.34 eV below the conduction-band bottom. It takes more than one electron at once (negative U), and there the charge 0 lies 1.22 eV higher.", "Counting from the valence-band top, the study from r²SCAN's energies, in HSE06's gap of 4.7 eV, has (+1/−1) at 3.61 eV. That puts (+1/−1) 1.08 eV below HSE06's conduction-band bottom.", "At a charge of +1, it has 1 O at 0.95 Å. At a charge of −1, it has 3 O at 2.12 to 2.50 Å, 3 Lu at 2.21 to 2.43 Å and 1 Ba at 2.27 Å.", "The defect's own relaxation in DD-RSH-CAM gained 0.03 eV at +1, 0.01 eV at 0 and 0.01 eV at −1.", "From H₂ gas at 1000 K and 1 bar, whatever else that would form, H⁺ costs −2.72 eV with the Fermi level at the valence-band top.", "The remaining notes are on the crystal's structure and ground state.", "Learned potentials relaxed some other structures of this formula and put them higher, and DFT didn't calculate them, so one may still be lower."]}, "run_times": {"this_property": ["Our DFT code, r²SCAN DFPT permittivity and Born charges with their ground state (28 atoms, 24 k-points, further k-points of its own for the field's response): 2.8 min on 4 vCPUs (Intel Xeon 6975P-C).", "Our DFT code, RPA@r²SCAN dielectric matrix at one q-point with its ground state (28 atoms, 3 k-points, 1,732 empty bands, 150 eV screening cutoff): 54 s on 16 vCPUs (AMD EPYC).", "Our DFT code, DD-RSH-CAM single point (28 atoms, 12 k-points): 2.3 min on 16 vCPUs (AMD EPYC).", "Our DFT code, DD-RSH-CAM's screened stand-in single point with band energies (28 atoms, 12 k-points, bands at 3 k-points): 4.2 min on 16 vCPUs (AMD EPYC).", "Our DFT code, r²SCAN single point (28 atoms, 24 k-points): 40 s on 4 vCPUs (Intel Xeon Platinum 8259CL).", "Our DFT code, HSE06 single point with band energies (28 atoms, 12 k-points, bands at 3 k-points): 2.3 min on 16 vCPUs (AMD EPYC).", "Our DFT code, r²SCAN single point with band energies (28 atoms, 48 k-points, bands at 4 k-points): 24 s on 4 vCPUs (AMD EPYC 9R45).", "Our DFT code, r²SCAN DFPT Γ-point phonons, permittivity and Born charges with their ground state (28 atoms, 24 k-points, further k-points of its own for the field's response): 7 s on one H100 GPU.", "pydefect, finite-size charge corrections, 40 runs: 2 to 3 s each on 4 vCPUs, summing to 84 s.", "Its runs, timed or not, include those on the perfect crystal, and the semilocal search for the defect's structures."]}}